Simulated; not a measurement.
{"formula": "NiAuBi2", "space_group": "P-3m1", "property": "surface energy and work function", "of": {"face": "(0 0 0 1)", "terminations": ["Bi, with Ni at 1.14 Å beneath it as cut", "Au, with Bi at 1.58 Å beneath it as cut"]}, "method": {"name": "r²SCAN on a slab", "program": "dft", "known_error": "In our r²SCAN tests, work functions were 0.2 eV too low on average and up to 0.7 (37 faces of 16 crystals), and five elements' mean surface energies within 21% of measurement; compounds' are untested."}, "notes": ["The slab has no spin, so any moment that Ni would take up at the face is left out.", "The surface stress is rough: in our test on one face of a metal, it went from 0.8 to 1.9 N/m with the mesh and the thickness.", "The cut breaks 18.2 Au–Bi (2.97 Å) and 6.1 Ni–Au (2.73 Å) bonds per nm², for the two new faces together.", "The slab's two sides differ, so its energy and stress are their means, and any pair of numbers is in the order of the terminations.", "The slab is bare and stoichiometric. A learned potential (PET-OMat) chose its cut and starting positions, from which r²SCAN relaxed it, with its middle held. A reconstruction may have been missed, and no other thickness was tried.", "The values leave out spin–orbit coupling."], "structure": {"cell": {"a": 4.36, "c": 5.457}, "sites": [["Ni", "1a", 0, 0, 0], ["Au", "1b", 0, 0, 0.5], ["Bi", "2d", "1/3", "2/3", 0.2098]], "relaxed_in": "r²SCAN", "starting_structure": "a calculated one, made by putting other elements into a structure from the Materials Project or the Crystallography Open Database and relaxing it with the learned potential PET-OMat", "slab": {"atoms": 12, "thickness_A": 16.4, "surface_cell": {"a": 4.36, "b": 4.36, "gamma": 120.0}}}, "values": {"mean_surface_energy_J_per_m2": 0.79, "work_function_eV": [4.22, 4.34], "mean_tensile_surface_stress_averaged_over_directions_N_per_m": 1.2, "outer_atoms_move_out_from_slab_middle_A": [{"Bi": 0.03}, {"Au": -0.18}]}, "ground_state": {"method": "r²SCAN", "program": "dft", "energy_above_hull_meV_per_atom": 0, "magnetic_order": "none"}, "notes_on_the_results": {"notes": ["Another cut of this face gives 0.74 J/m²."]}, "run_times": {"this_property": ["The learned potential PET-OMat, first guess at the structure, which DFT may not use (4 atoms): 7 s on 4 vCPUs (Intel Xeon).", "The learned potential PET-OMat, screening and relaxations of candidate slabs, 3 runs (at most 112 atoms): from 32 s (1 face) to 98 s (12 faces) on 16 vCPUs, summing to 2.8 min.", "r²SCAN relaxation in a fixed cell (16 atoms, 63 k-points, cell with vacuum, 5 steps): 4 s on one H100 GPU.", "r²SCAN relaxation in a fixed cell (40 atoms, 30 k-points, cell with vacuum, 5 steps): 72 s on 16 vCPUs (AMD EPYC).", "r²SCAN single point, 3 runs: from 41 s (4 atoms, 2,340 k-points) to 52 s (16 atoms, 130 k-points, cell with vacuum) on 4 vCPUs (AMD EPYC 9R45), summing to 2.3 min.", "r²SCAN single point (40 atoms, 56 k-points, cell with vacuum): 59 s on 16 vCPUs (AMD EPYC).", "r²SCAN relaxation in a fixed cell, 3 runs (cell with vacuum, 5 steps): from 14 s (12 atoms, 81 k-points) to 58 s (20 atoms, 81 k-points) on 16 vCPUs (AMD EPYC), summing to 1.9 min.", "r²SCAN single point, 3 runs: from 14 s (4 atoms, 2,028 k-points) to 42 s (4 atoms, 2,184 k-points) on 4 vCPUs (AMD EPYC), summing to 83 s.", "r²SCAN single point, 3 runs: from 23 s (8 atoms, 1,248 k-points) to 81 s (20 atoms, 104 k-points, cell with vacuum) on 16 vCPUs (AMD EPYC), summing to 2.7 min.", "Together these used 2.8 vCPU-hours and 4 s of an H100.", "These runs were for 5 cuts of its faces together."]}}